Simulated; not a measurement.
{"formula": "C", "space_group": "Fd-3m", "property": "phonon spectrum", "method": {"name": "harmonic phonons by finite displacements in r²SCAN", "program": "The DFT code for the forces and phonopy 4.13 for the interpolation, with our own scripts for the force constants and sums", "known_error": "In our tests of r²SCAN on insulators without moments, the highest optical frequency at Γ, without any longitudinal shift, was typically 1.3% from the measured one (91 crystals) and the entropy at 298 K 1.2% (62), with nine in ten within about 6 and 4%, but one soft polar mode was 30% too low."}, "notes": ["The force constants are from frozen waves at 29 distinct wavevectors, on a superlattice that is at least 20 Å across.", "The sums over the modes are given whether or not the crystal survives to each temperature, and leave out anharmonicity and thermal expansion.", "An instability between the calculated wavevectors could be missed, as could a weak one to a uniform strain.", "The Debye temperature is that of a Debye spectrum with the same mean frequency, and can lie far from the usual one, which rests on the sound waves.", "The dispersion's lines are in the reciprocal axes of the conventional cell, and run from Γ up to the wave that doubles the primitive cell.", "The remaining notes are on the crystal's structure and ground state.", "A real form can lie above another if it is made at high pressure or temperature. DFT can also misrank two forms, as r²SCAN puts rutile above anatase, and hcp Co above bcc.", "The gap in r²SCAN is typically 20 to 30% too narrow, by our tests."], "caution": "The crystal's structure or ground state is in some doubt; see the notes after the results.", "values": {"has_imaginary_modes": false, "highest_frequency_cm-1": 1345, "optical_frequencies_at_gamma_cm-1": [1324, 1324, 1324], "frequencies_at_zone_boundary_cm-1": {"L": [560, 560, 1059, 1221, 1221, 1284], "X": [802, 802, 1076, 1076, 1224, 1224]}, "dispersion_cm-1": {"(ζ, 0, 0)": {"ζ = 0": [0, 0, 0, 1324, 1324, 1324], "ζ = 1/4": [292, 292, 407, 1294, 1294, 1335], "ζ = 1/2": [540, 540, 766, 1219, 1219, 1345], "ζ = 3/4": [721, 721, 1043, 1129, 1129, 1318], "ζ = 1": [802, 802, 1076, 1076, 1224, 1224]}, "(ζ, ζ, 0)": {"ζ = 0": [0, 0, 0, 1324, 1324, 1324], "ζ = 1/4": [370, 416, 553, 1275, 1285, 1326], "ζ = 1/2": [634, 782, 874, 1172, 1237, 1258], "ζ = 3/4": [767, 991, 1017, 1079, 1098, 1250], "ζ = 1": [802, 802, 1076, 1076, 1224, 1224]}, "(ζ, ζ, ζ)": {"ζ = 0": [0, 0, 0, 1324, 1324, 1324], "ζ = 1/8": [236, 236, 372, 1305, 1305, 1331], "ζ = 1/4": [418, 418, 701, 1266, 1266, 1336], "ζ = 3/8": [526, 526, 949, 1233, 1233, 1314], "ζ = 1/2": [560, 560, 1059, 1221, 1221, 1284]}}, "density_of_states": {"bin_width_cm-1": 100, "percent_of_modes": [0, 0, 1, 1, 3, 6, 8, 10, 8, 8, 10, 16, 25, 5]}, "mean_frequency_cm-1": 987, "debye_temperature_of_the_mean_frequency_K": 1893, "widest_gap_cm-1": 0, "zero_point_energy_meV_per_atom": 183.5, "vibrational_free_energy_meV_per_atom": {"50 K": 183, "100 K": 183, "200 K": 183, "298 K": 182, "600 K": 163, "1000 K": 101}, "vibrational_entropy_J_per_K_mol_atoms": {"50 K": 0.0, "100 K": 0.1, "200 K": 0.7, "298 K": 2.3, "600 K": 9.9, "1000 K": 19.5}, "isochoric_heat_capacity_J_per_K_mol_atoms": {"50 K": 0.0, "100 K": 0.2, "200 K": 2.3, "298 K": 6.0, "600 K": 15.9, "1000 K": 21.0}, "isochoric_specific_heat_at_298_K_J_per_g_K": 0.502, "mean_on_site_force_constant_N_per_m": {"C": 740}, "rms_displacement_along_one_axis_at_298_K_Å": {"C": 0.042}, "rms_displacement_along_one_axis_at_0_K_Å": {"C": 0.04}}, "measured": ["The measured heat capacity is 6.14 J/(K·mol of atoms), at 298 K (assessed by Robie and Hemingway, U.S. Geological Survey Bulletin 2131, 1995).", "The measured standard entropy is 2.38 J/(K·mol of atoms), at 298 K (assessed by Robie and Hemingway, U.S. Geological Survey Bulletin 2131, 1995).", "The measured highest Raman-active phonon that isn't an LO mode is about 1332 cm⁻¹, by Raman scattering, on a single crystal (Guzman et al., arXiv:2206.12000, 2022).", "A measured heat capacity is at constant pressure, and so tends to lie above one at constant volume. It also includes any share of the spins and of the conduction electrons.", "A measured entropy includes any share of the spins and of the conduction electrons, and what expansion adds, which a value at a fixed volume leaves out.", "A measured frequency includes anharmonicity, which a harmonic one leaves out, and a mode that the measurement doesn't see can lie higher.", "Measured: Debye temperature 1860 K (diamond, approximate value).", "Measured: Debye temperature 2200 K (diamond, approximate value).", "Measured: heat capacity 6.23 J/(mol K) (diamond, 298 K).", "Measured: heat capacity 6.1 J/(mol K) (diamond, 298.15 K).", "Measured: heat capacity 6.113 J/(mol K) (diamond, 298 K).", "Measured: highest zone-centre phonon 1332 cm⁻¹ (diamond, single crystal, Raman).", "Measured: highest zone-centre phonon 1331 cm⁻¹ (diamond, Raman).", "Measured: standard entropy 2.4 J/(mol K) (diamond, 298 K).", "Measured: standard entropy 0.566 cal/(mol K), or 2.37 J/(K·mol of atoms) (diamond, 298 K)."], "structure": {"origin_choice": 2, "cell": {"a": 3.56}, "sites": [["C", "8a", 0.125, 0.125, 0.125]], "relaxed_in": "r²SCAN", "starting_structure": "a measured one from the Crystallography Open Database"}, "ground_state": {"method": "r²SCAN", "program": "dft", "energy_above_hull_meV_per_atom": 113, "magnetic_order": "none"}, "notes_on_the_results": {"notes": ["The zone's boundary is listed only where a wave doubles the cell. The softest mode there moves the atoms mostly across the wavevector.", "The spectrum has no gap wider than 6 cm⁻¹.", "The remaining notes are on the crystal's structure and ground state.", "Another structure of this formula, a measured one (COD 1200018) in space group R-3m, whose strongest bonds, judged by their lengths, form layers, lies 113 meV per atom below the crystal."]}, "run_times": {"this_property": ["r²SCAN single point, 11 runs: from 2 s (2 atoms, 2,048 k-points) to 28 s (8 atoms, 512 k-points) on 4 vCPUs, summing to 2.0 min.", "r²SCAN single point, 37 runs (16 atoms, 256 k-points): 3 to 19 s each on 16 vCPUs, summing to 4.4 min.", "phonopy, phonon spectrum and thermal properties from given force constants (2 atoms): 12 s on 4 vCPUs (AMD EPYC).", "phonopy, phonon density of states from given force constants (2 atoms): 11 s on 4 vCPUs (AMD EPYC).", "phonopy, phonon dispersion from given force constants (2 atoms): 12 s on 4 vCPUs (AMD EPYC).", "Together these used 81 vCPU-minutes."]}}